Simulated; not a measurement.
{"formula": "RbPdU2S4", "space_group": "Cmcm", "property": "Bader charges", "method": {"name": "r²SCAN, with Bader's analysis of the density", "program": "our DFT code", "known_error": "In our tests on over 100 crystals, our DFT code's and VASP's mean charges of an element differed by 0.01 e in the median, and by about 0.3 e at most, in perchlorates, where our DFT code's match a calculation with all the electrons."}, "notes": ["Sites are numbered by element in the order of the structure's list, and are given only where an element's atoms differ by 0.05 e or more.", "A Bader charge is not an oxidation state: in a salt it's usually smaller, and in an alloy it also counts how the atoms share the space.", "Our own script averages the atoms' charges, and gives any maximum of the density on a bond between two like atoms of a non-metal or metalloid to those atoms.", "Electrons between the atoms, as in an electride, count as an atom's unless the density has a maximum there.", "The values leave out spin–orbit coupling.", "The remaining notes are on the crystal's structure and ground state.", "A partly filled 5f shell has several states in r²SCAN, and a calculation can end in one that is up to 0.1 eV per atom above the lowest, with another gap and another ranking of the magnetic orders. In our tests, r²SCAN's volumes for metals with moments on uranium ran from 4% too small to 7% too large.", "DFT can miss strong correlation in the 5f bands of uranium, so the real states at the Fermi level may be quite different.", "r²SCAN can give a metal moments that are too large, or that the real one lacks, and can choose the wrong order."], "caution": "The crystal's structure or ground state is in some doubt; see the notes after the results.", "structure": {"cell": {"a": 4.062, "b": 13.828, "c": 13.947}, "sites": [["Rb", "4c", 0, 0.1109, 0.25], ["Pd", "4c", 0, 0.8375, 0.25], ["U", "8f", 0, 0.3664, 0.0665], ["S", "4a", 0, 0, 0], ["S", "4c", 0, 0.4335, 0.25], ["S", "8f", 0, 0.2628, 0.6047]], "relaxed_in": "r²SCAN", "starting_structure": "a calculated one from the Alexandria database"}, "values": {"mean_charges_e": {"Rb": 0.81, "Pd": -0.05, "U": 1.95, "S": -1.16}, "charges_of_unlike_sites_e": {"S1": -1.32, "S2": -1.01, "S3": -1.16}, "mean_basin_volumes_Å3": {"Rb": 25.3, "Pd": 19.6, "U": 20.9, "S": 27.3}}, "ground_state": {"method": "r²SCAN", "program": "our DFT code", "energy_above_hull_meV_per_atom": 12, "magnetic_order": "ferromagnetic"}, "notes_on_the_results": {"notes": ["The remaining notes are on the crystal's structure and ground state.", "The ground state's moments on uranium are the spins alone, without the orbital moments that spin–orbit coupling brings. The real moments on uranium, and their order, may be quite different, and in many such metals they vanish."]}, "run_times": {"this_property": ["Our DFT code, r²SCAN single point with Bader charges (16 atoms, 240 k-points, spin-polarised): 4.2 min on 16 vCPUs (Intel Xeon)."]}}